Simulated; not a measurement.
{"formula": "NbMoC", "space_group": "Fdd2", "property": "optical response and colour of a metal", "method": {"name": "r²SCAN", "program": "dft", "known_error": "In our tests on 21 metals, its reflectance near 633 nm missed the measured one by 4 percentage points in the median, but by 19 to 28 in copper, TiN and AuAl₂, and in an earlier test by 38 in VN."}, "notes": ["The spectrum is that of independent particles, without local fields or spin–orbit coupling. The free electrons' damping isn't calculated, but taken as 0.1 eV. The transitions between bands are smeared by 0.1 eV, and their lifetimes, which would smooth peaks and dips, are left out.", "A reflectance is a flat surface's at normal incidence, and the colour is that of its mirror reflection in daylight. They and ε are means over polarisations. The film is free-standing and has that mean ε, and the sunlight is AM1.5G. The sphere is far smaller than the wavelength, and a value for a range is a mean over photon energy.", "The lowest plasmon is taken as the first energy at which ε₁ rises through zero with an ε₂ under 2, or under 5 if that zero is sharp. The strongest peak of energy loss can lie far higher. Over 8 eV ε₁ often grazes zero, so the plasmon can be many eV wide, and another zero could have counted. Its energy hasn't been tested against measurement."], "values": {"unscreened_plasma_energy_of_free_electrons_eV": 4.11, "least_unscreened_plasma_energy_over_polarisations_eV": 3.47, "polarisation_of_plasmon_and_onset": "along a", "lowest_plasmon_eV": 23.22, "interband_onset_eV": null, "reflectance_percent": {"450 nm": 52, "550 nm": 53, "633 nm": 54, "650 nm": 54}, "permittivity_at_633_nm": {"ε1": 4.6, "ε2": 24}, "interband_ε2": {"0.5 eV": 68, "0.75 eV": 45, "1 eV": 34, "1.25 eV": 30, "1.5 eV": 27, "2 eV": 24, "3 eV": 19, "5 eV": 13}, "colour_CIELAB": {"L*": 78, "a*": 1, "b*": 1, "C*": 1}, "sunlight_absorbed_by_an_opaque_piece_percent": 41, "daylight_through_a_10_nm_film_percent": 19, "width_of_hyperbolic_range_eV": 0.0, "absorption_of_a_small_sphere_in_water_um2_per_um3": {"400 to 700 nm": 11, "700 to 1350 nm": 4.8}, "mean_interband_ε2_from_800_to_2500_nm": 38}, "structure": {"cell": {"a": 9.616, "b": 10.761, "c": 6.095}, "sites": [["Nb", "16b", 0.1207, 0.0793, 0], ["Mo", "16b", 0.1202, 0.0761, 0.4935], ["C", "16b", 0.001, 0.2447, 0.4966]], "relaxed_in": "r²SCAN", "starting_structure": "a calculated one from the Alexandria database"}, "ground_state": {"method": "r²SCAN", "program": "dft", "energy_above_hull_meV_per_atom": 84, "magnetic_order": "none"}, "notes_on_the_results": {"notes": ["The free electrons' plasma energy is 4.11 eV (4.6 along a, 3.5 along b and 4.1 along c). The plasmon is given for light polarised along a, where the crystal conducts best. That polarisation's ε₁ first rises through zero at 1.59 eV, but with an ε₂ of 25 that is too damped to count as a plasmon. The lowest zero that is sharp, or has little loss, is the plasmon at 23.22 eV.", "For light polarised along a, the ε₂ of the transitions between bands is already over 1 at 0.3 eV, the lowest energy that is looked at, so no onset is given. A clear window, in which it stays under 1 just above the plasmon, is looked for only where the plasmon lies under 5 eV.", "At 633 nm, depending on the polarisation, it reflects 54% along a, 56% along b and 53% along c, a contrast of 3 points.", "The absorption of a small sphere of it in water has no strong, clear peak between 0.5 and 5 eV, but rises to 41 μm² per μm³ by 5 eV. The sphere's plasmon needs ε₁ near −3.5 and a small ε₂.", "From 3.02 eV to 5.30 eV, ε₁ is negative for one polarisation and positive for another, and that is the widest of several such stretches. But to count as hyperbolic it has to be larger in size than ε₂ in both, and no such range is 0.05 eV wide. Within that stretch it comes nearest at 4.32 eV, where ε is −1.4 + 15i along a, 2.2 + 14i along b and −2.1 + 12i along c."]}, "run_times": {"this_property": ["r²SCAN single point with independent-particle optics (12 atoms, 384 k-points, 90 empty bands): 79 min on 4 vCPUs (AMD EPYC)."]}}